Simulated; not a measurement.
{"step": "a step that breaks Hf38–H268 and forms Hf33–H268 and Hf42–H268, which the search gave in place of the O vacancy + H₂ → 2 H on its cations", "site": "a vacancy of O", "place": "2.5 Å into the monoclinic HfO₂ from interface 1, monoclinic HfO₂(001) under amorphous SiO₂", "stack": "monoclinic HfO₂(001) on amorphous SiO₂", "model": "The clean cell has 267 atoms and is 11.5 × 11.6 Å in the plane. It repeats 13 Å of monoclinic HfO₂ and 14 Å of amorphous SiO₂, with no vacuum. The periodic stack has 13 Å of monoclinic HfO₂(001), at its own lattice, and 14 Å of amorphous SiO₂, with two abrupt interfaces and no hydrogen. The glass was melted and quenched between the crystal's faces, with springs to keep the crystal whole, on the learned potential NEP89, and then annealed on the learned potential PET-MAD, while a restraint kept the layers from polarising along the normal. This one was chosen from 8 that r²SCAN relaxed, by their energies, gaps, built-in fields and odd coordinations. r²SCAN aged it by keeping whichever of 377 local disturbances lowered it, and relaxed its atoms and its period. It is one model of many possible local structures.", "method": "Plane-wave PAW DFT in our DFT code, with waves that fade out about a cutoff of 510 eV and end at 561, the one k-point (¼, ¼, ¼) and 0.01 eV of Gaussian smearing. A model of springs sketched routes for this step, with its possible partners and the sides from which they meet. PET-MAD and another learned potential followed those, and proposed 3 routes. The meta-GGA r²SCAN took a single point at each one's top, and relaxed the ends of each, with all atoms free in a fixed lattice. It ran a climbing-image nudged elastic band of five inner images on 1 of them. The screened hybrid HSE06 then relaxed that route's ends and band again. The values in the double range-separated hybrid HISS are single points on HSE06's structures. The values in r²SCAN+rVV10 and the GGA RPBE are single points on r²SCAN's structures. The periodic images of each stage's fitted dipole are removed by this study's own model of layered dielectrics. Every functional's start, top and end were solved with a search for lower electronic states. This is one step at one site of one model, and another mechanism can be lower. The energies have no vibrations, tunnelling or temperature.", "known_errors": "Against 10 measured activation energies of H₂'s reaction with dangling bonds and of the H's loss, with zero-point terms, HSE06 was 0.35 eV off on average (16% of their size). That missed our marks, but beat predicting no change between like cases. The others' mean misses were: HISS 0.36 eV (17%), r²SCAN 0.39 eV (18%). At the Si and Ge of a channel, its barriers counted from H₂ in the gas were on average 0.33 eV too low (21%), and its energies to free an H atom 0.48 eV too high (18%). Some of the measured barriers count from H₂ dissolved in the oxide, which could move that first error by 0.1 eV (6%) either way. Those are all in Si, SiGe, SiC or SiO₂, and no other material's, passivant's or step's energy was checked. In 162 cases drawn at random, a wider search from another seed found a top over 0.1 eV lower in r²SCAN for 11, by up to 1.05 eV (65% of its barrier). In 124 cases, VASP's r²SCAN barrier on the same structures differed by 0.01 eV on average (0.9%). A site alone was relaxed once from the clean stack's structure, with no search for lower forms. ", "notes": ["The path was begun for the named step, so a more direct one between these ends can be much lower.", "In HSE06 and r²SCAN the step between the relaxed ends differs from its name, as H268–H269 is parted at both ends.", "In HSE06 and r²SCAN the start reacted as it relaxed, so it was relaxed again with Hf49–H269, Hf33–H268 and Hf42–H268 held apart, at about a learned potential's distance. It is no minimum, and energies that count from it depend on that distance.", "In HSE06 and r²SCAN the program warned that the band's barrier is doubtful.", "In HSE06 and r²SCAN no point of the path is higher than its start, which stands for the top.", "In HSE06 the path dips at least 0.13 eV under its end on that side of the top, so the barrier from that dip is higher.", "In r²SCAN the path dips at least 0.14 eV under its end on that side of the top, so the barrier from that dip is higher.", "In r²SCAN another route's end, with the products placed otherwise, lies 0.30 eV under this one's, so the barrier from there is that much higher."], "conventions": "The reaction energy is the end's less the start's. Each is this route's own local minimum, with the reactants or the products side by side, and their lowest form can lie well under it. Atoms keep their numbers in the clean stack, but for added ones and the site's own H, which follow those, and z runs across the layers. Each near atom is given in one periodic image, so a bond may cross the cell's edge. An IAO charge is an atom's charge in our DFT code's intrinsic atomic orbitals.", "bonds_in_HSE06": {"broken": ["Hf38–H268"], "formed": ["Hf33–H268", "Hf42–H268"]}, "barrier_eV": {"HSE06": 0.0, "HISS": 0.0, "r²SCAN": 0.0, "r²SCAN+rVV10": 0.0, "RPBE": 0.0}, "reverse_barrier_eV": {"HSE06": 0.95, "HISS": 1.0, "r²SCAN": 0.95, "r²SCAN+rVV10": 0.96, "RPBE": 0.82}, "reaction_energy_eV": {"HSE06": -0.95, "HISS": -1.0, "r²SCAN": -0.95, "r²SCAN+rVV10": -0.96, "RPBE": -0.82}, "eV over the neutral site alone and H₂ in the gas": {"start": {"HSE06": 0.29, "HISS": 0.27, "r²SCAN": 0.18, "r²SCAN+rVV10": 0.1, "RPBE": 0.54}, "top": {"HSE06": 0.29, "HISS": 0.27, "r²SCAN": 0.18, "r²SCAN+rVV10": 0.1, "RPBE": 0.54}, "end": {"HSE06": -0.66, "HISS": -0.73, "r²SCAN": -0.77, "r²SCAN+rVV10": -0.86, "RPBE": -0.27}}, "agreement_of_the_functionals": {"spread_of_the_barrier": "0.00 eV, where HSE06's barrier is 0.00 eV", "all_give_the_reaction_energy_one_sign": true}, "paths": {"HSE06": {"distance_along_it_angstrom": [0.0, 0.6, 1.22, 1.88, 2.56, 3.22, 3.87], "uncorrected_energy_eV": [0.0, -0.76, -0.95, -0.92, -1.08, -0.92, -0.95], "lengths_angstrom": {"Hf33–H268": [2.6, 2.29, 2.14, 2.1, 2.18, 2.1, 2.13], "Hf38–H268": [2.07, 2.37, 2.77, 3.24, 3.68, 3.25, 2.79], "Hf42–H268": [2.86, 2.28, 2.02, 1.92, 1.93, 1.92, 2.01], "Hf49–H269": [2.2, 2.03, 1.97, 1.93, 1.95, 1.93, 1.97]}}, "r²SCAN": {"distance_along_it_angstrom": [0.0, 0.77, 1.33, 1.87, 2.56, 3.24, 3.88], "uncorrected_energy_eV": [0.0, -0.86, -0.95, -0.93, -1.09, -0.93, -0.95], "lengths_angstrom": {"Hf33–H268": [2.6, 2.23, 2.12, 2.09, 2.17, 2.09, 2.13], "Hf38–H268": [2.07, 2.48, 2.85, 3.23, 3.68, 3.25, 2.79], "Hf42–H268": [2.86, 2.16, 1.99, 1.91, 1.92, 1.91, 2.01], "Hf49–H269": [2.2, 2.01, 1.96, 1.93, 1.95, 1.93, 1.97]}}}, "hydrogen's_vibrations_in_r²SCAN": {"moving_atoms_with_all_others_held": ["H268"], "harmonic_modes_per_cm": {"start": [722, 866, 1627], "top": [722, 866, 1627], "end": [729, 1339, 1620]}, "zero_point_energy_to_add_eV": {"barrier": {"H": 0.0, "D": 0.0}, "reverse_barrier": {"H": -0.029, "D": -0.021}, "reaction_energy": {"H": 0.029, "D": 0.021}}}, "electrons_in_HSE06": {"gap of monoclinic HfO₂, eV": 5.68, "start": {"iao_charges": {"H268": -0.3, "H269": -0.22, "Hf49": 1.42, "Hf33": 1.45, "Hf42": 1.53, "Hf38": 1.47}, "localised orbitals over the valence edge of monoclinic HfO₂": [{"eV": 1.14, "spin": "both", "filling": 1.0, "largest_shares": {"H269": 0.32, "H268": 0.12, "O108": 0.1, "O81": 0.08}}, {"eV": 5.65, "spin": "both", "filling": 0.0, "largest_shares": {"Hf49": 0.17, "H268": 0.13, "Hf42": 0.13, "O108": 0.07}}]}, "top": {"iao_charges": {"H268": -0.3, "H269": -0.22, "Hf49": 1.42, "Hf33": 1.45, "Hf42": 1.53, "Hf38": 1.47}, "localised orbitals over the valence edge of monoclinic HfO₂": [{"eV": 1.14, "spin": "both", "filling": 1.0, "largest_shares": {"H269": 0.32, "H268": 0.12, "O108": 0.1, "O81": 0.08}}, {"eV": 5.65, "spin": "both", "filling": 0.0, "largest_shares": {"Hf49": 0.17, "H268": 0.13, "Hf42": 0.13, "O108": 0.07}}]}, "end": {"iao_charges": {"H268": -0.26, "H269": -0.23, "Hf49": 1.38, "Hf33": 1.43, "Hf42": 1.45, "Hf38": 1.51}, "localised orbitals over the valence edge of monoclinic HfO₂": [{"eV": 0.78, "spin": "both", "filling": 1.0, "largest_shares": {"H269": 0.32, "O124": 0.11, "O108": 0.09, "H268": 0.08}}, {"eV": 5.87, "spin": "both", "filling": 0.0, "largest_shares": {"H268": 0.15, "Hf49": 0.09, "Hf33": 0.09, "Hf42": 0.08}}]}}, "ends_in_HSE06": {"start": [{"atom": "H268", "bonds_angstrom": {"Hf49": 1.956, "Hf38": 2.075}, "bond_angles_degrees": [152.3]}, {"atom": "H269", "bonds_angstrom": {"Hf39": 2.018, "Hf33": 2.089, "Hf49": 2.202}, "bond_angles_degrees": [97.9, 106.1, 106.2]}, {"atom": "Hf49", "bonds_angstrom": {"O191": 1.917, "H268": 1.956, "O124": 1.986, "O141": 2.088, "H269": 2.202, "O244": 2.329, "O108": 2.335}}, {"atom": "Hf33", "bonds_angstrom": {"O89": 2.046, "O92": 2.077, "H269": 2.089, "O52": 2.145, "O70": 2.154, "O108": 2.158, "O79": 2.191}}, {"atom": "Hf42", "bonds_angstrom": {"O241": 1.879, "O122": 1.964, "O92": 2.059, "O233": 2.144, "O244": 2.145, "O109": 2.657}}, {"atom": "Hf38", "bonds_angstrom": {"O85": 1.996, "O97": 2.071, "H268": 2.075, "O121": 2.083, "O79": 2.119, "O109": 2.128, "O61": 2.24}}], "end": [{"atom": "H268", "bonds_angstrom": {"Hf49": 1.965, "Hf42": 2.013, "Hf33": 2.133}, "bond_angles_degrees": [108.7, 113.8, 117.7]}, {"atom": "H269", "bonds_angstrom": {"Hf49": 1.969, "Hf33": 2.123, "Hf39": 2.329}, "bond_angles_degrees": [95.5, 96.8, 109.0]}, {"atom": "Hf49", "bonds_angstrom": {"O191": 1.924, "H268": 1.965, "H269": 1.969, "O124": 2.021, "O141": 2.093, "O244": 2.293, "O108": 2.315}}, {"atom": "Hf33", "bonds_angstrom": {"O92": 2.046, "O89": 2.067, "H269": 2.123, "H268": 2.133, "O52": 2.177, "O108": 2.179, "O70": 2.18, "O79": 2.184}}, {"atom": "Hf42", "bonds_angstrom": {"O241": 1.902, "O122": 2.01, "H268": 2.013, "O92": 2.096, "O244": 2.159, "O233": 2.174, "O109": 2.47}}, {"atom": "Hf38", "bonds_angstrom": {"O85": 1.951, "O97": 2.042, "O121": 2.063, "O79": 2.106, "O109": 2.133, "O61": 2.24}}]}, "near_atoms_in_HSE06_angstrom": {"start": {"H269": [0.0, 0.0, 0.0], "H268": [1.05, 1.3, 0.95], "Hf39": [-1.15, -1.65, -0.13], "Hf33": [1.9, -0.56, -0.65], "O108": [0.96, -1.67, 0.94], "Hf49": [0.12, 0.11, 2.2], "O81": [-1.87, -0.05, -1.2], "O70": [0.3, -1.36, -1.86], "O79": [1.12, 1.23, -1.64], "O124": [-1.65, -0.55, 1.57], "O97": [-0.88, 2.53, 0.02], "Hf29": [-0.62, 0.35, -2.86], "Hf38": [1.12, 2.91, -0.35], "O191": [-0.64, 1.8, 2.7], "O92": [3.54, 0.22, 0.37], "O141": [0.28, -1.57, 3.42], "O89": [2.94, -2.3, -0.93], "O52": [3.06, -0.17, -2.41], "O244": [1.8, 1.15, 3.43], "Hf44": [-1.22, 3.45, 1.9], "O121": [0.75, 3.91, 1.44], "O109": [2.99, 3.06, 0.65], "Hf42": [3.59, 1.03, 2.26], "O61": [2.63, 3.33, -1.95], "O85": [0.69, 4.72, -1.09], "O241": [4.1, -0.59, 3.07], "Hf48": [2.58, 4.38, 2.2], "Hf36": [5.62, 0.53, -0.22], "O233": [3.69, 2.88, 3.33], "O122": [5.32, 1.65, 1.58]}, "top, those over 0.1 Å from the start": {}, "end, those over 0.1 Å from the start": {"H269": [0.13, 0.22, 0.25], "H268": [1.72, 0.7, 1.14], "O108": [0.86, -1.74, 0.87], "Hf49": [0.21, 0.03, 2.2], "O81": [-1.79, -0.03, -1.13], "O191": [-0.59, 1.75, 2.56], "O92": [3.67, 0.2, 0.2], "O141": [0.31, -1.68, 3.4], "Hf42": [3.45, 1.05, 2.1], "O241": [3.92, -0.62, 2.87]}}, "run_times": ["r²SCAN relaxation in our DFT code (267 atoms): 128 s on 16 vCPUs (AMD EPYC).", "r²SCAN single point with a search for lower states in our DFT code, 4 runs (266 to 268 atoms): 174 to 837 s each on 32 vCPUs (AMD EPYC, Intel Xeon).", "sketches of the reaction's routes from a model of springs: 5 s on 2 vCPUs (AMD EPYC).", "searches for saddles and their ends with a learned potential, and not DFT (268 atoms): 11 s on one shared H100.", "search of the reaction's routes with the learned potential PET-MAD (268 atoms): 1,104 s on 16 vCPUs (Intel Xeon).", "r²SCAN single point in our DFT code, 3 runs (268 atoms): 104 to 119 s each on 16 vCPUs (Intel Xeon 6975P-C).", "r²SCAN relaxation of a reaction's end in our DFT code, 10 runs (266 to 268 atoms): 160 to 1,062 s each on 16 vCPUs (AMD EPYC 9755, Intel Xeon).", "r²SCAN elastic band in our DFT code (268 atoms): 612 s on 32 vCPUs (Intel Xeon).", "HSE06 relaxation in our DFT code (267 atoms): 445 s on 32 vCPUs (AMD EPYC).", "HSE06 single point with a search for lower states in our DFT code (267 atoms): 61 s on one H200.", "HSE06 relaxation of a reaction's end in our DFT code, 3 runs (268 atoms): 474 to 584 s each on 32 vCPUs (AMD EPYC, AMD EPYC 9755).", "HSE06 elastic band in our DFT code (268 atoms): 57 s on one H100.", "HSE06 single point with a search for lower states in our DFT code, 3 runs (266 to 268 atoms): 64 to 69 s each on one H100.", "HSE06 relaxation of a reaction's end in our DFT code (266 atoms): 24 s on one H100.", "HISS single point with a search for lower states in our DFT code, 3 runs (266 to 268 atoms): 83 to 89 s each on one H100.", "HISS single point with a search for lower states in our DFT code (267 atoms): 89 s on one H200.", "RPBE single point with a search for lower states in our DFT code, 4 runs (266 to 268 atoms): 93 to 517 s each on 32 vCPUs (AMD EPYC, AMD EPYC 9755, Intel Xeon).", "r²SCAN+rVV10 single point with a search for lower states in our DFT code, 4 runs (266 to 268 atoms): 155 to 714 s each on 32 vCPUs (AMD EPYC 9755, Intel Xeon).", "r²SCAN displacements of hydrogen in our DFT code, 2 runs (268 atoms): 231 to 478 s each on 16 vCPUs (AMD EPYC, Intel Xeon 6975P-C)."]}